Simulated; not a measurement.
{"formula": "Al2SiTe", "space_group": "I-42d", "property": "point defect", "of": {"defect": "interstitial Te"}, "method": {"name": "r²SCAN+rVV10 supercell at one k-point, searched from several starting structures in PBEsol, corrected for its size, and set against HSE06's band edges", "program": "VASP 6.6.1, with our DFT code for the band edges and the permittivity, and pydefect 0.10.1 for the correction"}, "notes": ["Charges from +4 to −2 were calculated, in a supercell of 48 atoms whose images lie 11.1 Å apart. There, at one mean-value k-point, away from Γ, VASP relaxed 23 defect structures with PBEsol, and then, with r²SCAN+rVV10, the best at each charge that the defect held. A relaxation stops, often at its first step in the second functional, once it is predicted to gain under 4 meV more in the first or 8 meV in the second, and that gain is counted. One that runs out of steps may have up to 50 meV left. The size correction (after Kumagai and Oba) uses a static permittivity of 11.5 to 12.1 by axis.", "The remaining notes are on the crystal's structure and ground state.", "The gap in r²SCAN+rVV10 is typically 20 to 30% too narrow, by our tests.", "With spin–orbit coupling a gap in r²SCAN+rVV10 is usually too narrow, so it needn't be nearer the real one than the gap without."], "caution": "Some of these results are doubtful; see the notes after them.", "values": {"host_band_gap_eV": 1.58, "stable_charges": [2, 0, -2], "transition_levels": [{"charges": "+2/0", "above_valence_band_eV": 0.45, "below_conduction_band_eV": 1.13}, {"charges": "0/-2", "above_valence_band_eV": 1.44, "below_conduction_band_eV": 0.14}], "formation_energy_with_fermi_level_at_valence_band_top_eV": {"+3": 2.63, "+2": 2.2, "+1": 2.85, "0": 3.11, "-1": 4.79, "-2": 5.99}, "formation_energy_with_fermi_level_in_mid_gap_eV": 3.11, "growth_for_these_energies": {"favours_the_defect": "most", "chemical_potentials_from_elements_at_0_K_eV": {"Te": -0.88}, "in_equilibrium_with": ["the phases into which the crystal would decompose, in its place", "elemental Al", "solid Al₇Te₁₀ from the Materials Project"]}, "capture_of_a_carrier": {"charge_before": 2, "captures": "electron", "zero_phonon_line_eV": 0.93, "relaxation_energy_eV": 0.08, "mean_phonon_energy_meV": null, "huang_rhys_factor": null, "classical_barrier_to_nonradiative_capture_eV": null, "emission_peak_if_radiative_eV": 0.85, "emission_width_at_300_K_eV": 0.15}}, "structure": {"cell": {"a": 5.941, "c": 11.883}, "sites": [["Al", "8d", 0.2047, 0.25, 0.125], ["Si", "4a", 0, 0, 0], ["Te", "4b", 0, 0, 0.5]], "relaxed_in": "r²SCAN+rVV10", "starting_structure": "a calculated one from the Alexandria database"}, "ground_state": {"method": "r²SCAN+rVV10", "program": "our DFT code", "energy_above_hull_meV_per_atom": 41, "magnetic_order": "none"}, "notes_on_the_results": {"notes": ["Aligned by the mean electrostatic potential, HSE06's valence-band top lies 0.24 eV below r²SCAN+rVV10's, and its conduction-band bottom 0.11 eV above r²SCAN+rVV10's, whose gap is 1.22 eV with the supercell's settings. These values leave out spin–orbit coupling, which narrows the ground state's gap by 0.12 eV. Unless it is said below, a deep level stays put while those edges move, so its depth changes by that edge's shift.", "The level (+2/0) takes more than one electron at once (negative U), and there the charge +1 lies 0.20 eV higher. The level (0/−2) takes more than one electron at once (negative U), and there the charge −1 lies 0.24 eV higher.", "At a charge of −2, it has 3 Al at 2.58 to 2.78 Å, and one Te atom has moved 1.6 Å away from it. At a charge of 0, it has 3 Al at 2.56 to 2.92 Å, 1 Te at 2.87 Å and 1 Si at 2.88 Å, and one Te atom has moved 1.4 Å away from it. At a charge of +2, it has 2 Si at 2.57 Å and 1 Al at 2.92 Å, and one Al atom has moved 2.7 Å away from it.", "These energies put the crystal 41 meV per atom above its competing phases of other formulas, so it is taken as level with them, which narrows the chemical potentials' range or fixes them. From its element at 0 K, whatever else that would form, it costs 0.88 eV less.", "At a charge of +2 the defect can capture an electron from the conduction-band bottom, which frees 0.93 eV. The atoms then move, by 1.9 amu^½ Å in mass-weighted distance, and give 0.08 eV to phonons, so the emission peaks at 0.85 eV. They relax too little within the cell for the phonons' energy to be told from noise, but by a classical estimate the band is 0.15 eV wide at half its height at 300 K. As it came, that energy is 28 meV, for a Huang–Rhys factor of 3.0, which is only for information. The two states' parabolas cross 2.2 eV up, which is the classical barrier to capture without light. Any error in HSE06's gap passes into these energies. This capture is at the level (+2/+1), 0.65 eV above the valence-band top and 0.93 eV below the conduction-band bottom. That isn't among the levels above, since the state at a charge of +1 misses being stable by 0.20 eV where it comes nearest. In that state, with one unpaired electron and 33% of the atoms' spin on one Al, it has 2 Si at 2.57 Å and 1 Al at 2.97 Å, and one Al atom has moved 2.8 Å away from it. With so little relaxation the barrier can't be told from noise either. In our tests in GaN, this method's emission peaks were 0.15 to 0.9 eV too low.", "That near the conduction-band bottom, and at so high a charge, (0/−2) may not lie in the gap at all, given the error of the correction for the cell's size.", "These numbers aren't settled, and are only for information. With the Fermi level at the valence-band top, the formation energy came out at 3.96 eV at a charge of +4.", "The size correction reaches 1.8 eV, so the energy at a charge of +3 is less sure. Each charge's spin was chosen at a k-point that splits degenerate levels, and in PBEsol unless another came close there, so a higher one may be the true one. Only its likeliest places were calculated, so a lower one may have been missed. At a charge of +2 it has pushed one Al so far that it may have taken that atom's site, and left that atom as the interstitial. The two may then cost less apart. Only the nearest neighbours are listed, so longer bonds may be left out."], "on_the_method": {"known_error": "This sort of defect wasn't checked systematically, but donors' levels deeper than 0.1 eV were 0.4 eV from measured ones on average, and anion vacancies' 0.6 eV; formation energies were 0.5 eV off for Schottky and Frenkel pairs, nearly all in halides, and a like calculation of neutral oxygen vacancies was 0.8 eV off."}}, "run_times": {"this_property": ["Our DFT code, r²SCAN single point, 2 runs (8 atoms): 4 s (75 k-points) and 9 s (200 k-points) on 4 vCPUs.", "Our DFT code, r²SCAN single point with band energies, 3 runs (8 atoms, 75 k-points): from 5 s (bands at 6 k-points) to 8 s (bands at 22 k-points) on 4 vCPUs, summing to 20 s.", "Our DFT code, HSE06 single point with band energies (8 atoms, 75 k-points, bands at 3 k-points): 58 s on 16 vCPUs (AMD EPYC).", "Our DFT code, r²SCAN single point with band energies (8 atoms, 5×5×5 k-mesh, bands at 4 k-points): 7 s on 4 vCPUs (AMD EPYC).", "Our DFT code, r²SCAN DFPT Γ-point phonons, permittivity and Born charges with their ground state (8 atoms, 147 k-points, 8×8×8 k-mesh for the density and further k-points of its own for the field's response): 28 s on 16 vCPUs (AMD EPYC).", "pydefect, finite-size charge corrections, 33 runs: 2 to 3 s each on 4 vCPUs, summing to 76 s.", "Its runs, timed or not, include those on the perfect crystal, and any on an element, but not those behind its hull of competing phases."]}}